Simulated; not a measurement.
{"formula": "Ge3N4", "space_group": "P6_3/m", "property": "point defect", "of": {"defect": "P on N's site", "site": ["N", "6h", 0.3306, 0.3028, 0.25]}, "method": {"name": "HSE06 supercell at one k-point, with the atoms held where r²SCAN left them after a search in PBEsol, and corrected for its size", "program": "VASP 6.6.1, with our DFT code for the band gap and the permittivities, and pydefect 0.10.1 for the correction", "known_error": "This sort of defect wasn't checked systematically, but donors' levels deeper than 0.1 eV were 0.3 eV from measured ones on average, and anion vacancies' 0.5 eV."}, "notes": ["An electron that might trap itself beside it wasn't sought. Only the nearest neighbours are listed, so longer bonds may be left out.", "The remaining notes are on the crystal's structure and ground state.", "The gap in r²SCAN is typically 20 to 30% too narrow, by our tests."], "caution": "Some of these results are doubtful; see the notes after them.", "values": {"host_band_gap_eV": 3.7, "stable_charges": [1, 0], "transition_levels": [{"charges": "+1/0", "above_valence_band_eV": 0.95, "below_conduction_band_eV": 2.76}]}, "structure": {"cell": {"a": 8.044, "c": 3.08}, "sites": [["Ge", "6h", 0.1714, 0.4063, 0.25], ["N", "2c", "1/3", "2/3", 0.25], ["N", "6h", 0.3306, 0.3028, 0.25]], "relaxed_in": "r²SCAN", "starting_structure": "a calculated one from the Materials Project"}, "ground_state": {"method": "r²SCAN", "program": "our DFT code", "energy_above_hull_meV_per_atom": 0, "magnetic_order": "none"}, "notes_on_the_results": {"notes": ["Charges from +2 to −2 were calculated, in a supercell of 84 atoms whose images lie 10.1 Å apart. There, at one mean-value k-point, away from Γ, VASP relaxed 15 defect structures with PBEsol, and then, with r²SCAN, the best at each charge that the defect held. A relaxation stops, often at its first step in the second functional, once it is predicted to gain under 4 meV more in the first or 8 meV in the second, and that gain is counted. One that runs out of steps may have up to 50 meV left. The size correction (after Kumagai and Oba) uses a static permittivity of 9.2 to 9.4 by axis. Of two sites it is on the one that is lowest at a charge of 0, by 0.13 eV in PBEsol. Its other charges were started only there, and on another site its levels may differ.", "VASP then ran HSE06 on three of the defect's structures and on the perfect cell, with the atoms held. Those are the states that were stable in r²SCAN or might become so, and the hybrid hasn't tested any other charge. The valence-band top is the perfect cell's highest level, moved by r²SCAN's step from its k-point to the true top, and the gap of 3.7 eV is HSE06's by our DFT code.", "As the Fermi level rises through the gap, the defect's charge goes from +1 to 0. (+1/0) lies 0.95 eV above the valence-band top and 2.76 eV below the conduction-band bottom. No negative state was found to be stable in the gap.", "Counting from the valence-band top, the study from r²SCAN's energies, in the same gap, has (+2/+1) at 0.02 eV; (+1/0) at 1.03 eV.", "At a charge of 0, it has 3 Ge at 2.15 to 2.20 Å, where N had 3 Ge at 1.84 Å, and lies 0.5 Å off the site. At a charge of +1, with one unpaired electron and 64% of the atoms' spin on one P, it has 3 Ge at 2.18 to 2.37 Å, where N had 3 Ge at 1.84 Å, and lies 0.3 Å off the site, and one Ge atom has moved 0.8 Å away from the defect's site.", "HSE06 often makes so wide a gap too narrow, by a few tenths of an eV or, in the widest, by over 2 eV, so levels may lie further from one edge or both than is given, and one just inside the true gap may be missed."]}, "run_times": {"this_property": ["Our DFT code, r²SCAN single point (14 atoms, 72 k-points): 7 s on 4 vCPUs (AMD EPYC).", "Our DFT code, HSE06 single point (14 atoms, 72 k-points): 19 s on 16 vCPUs (AMD EPYC).", "Our DFT code, r²SCAN single point with band energies (14 atoms, 160 k-points, bands at 4 k-points): 11 s on 4 vCPUs (AMD EPYC).", "Our DFT code, r²SCAN DFPT Γ-point phonons, permittivity and Born charges with their ground state (14 atoms, 144 k-points, further k-points of its own for the field's response): 40 s on 16 vCPUs (AMD EPYC).", "pydefect, finite-size charge corrections, 17 runs: 2 to 3 s each on 4 vCPUs (AMD EPYC), summing to 44 s.", "Its runs, timed or not, include those on the perfect crystal, and the semilocal search for the defect's structures."]}}